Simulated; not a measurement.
{"formula": "CrH2P3O10·2H2O", "space_group": "P2/c", "property": "infrared spectrum", "method": {"name": "r²SCAN+U+rVV10 (U = 1 eV on Cr), from the harmonic vibrations at Γ and the Born charges, with those charges from Berry phases, and with the electronic permittivity in HSE06", "program": "dft", "known_error": "In our tests of r²SCAN on 200 measured infrared and Raman lines of 41 crystals, half of the frequencies were within 1.6% and nine in ten within 7%, soft ones worst, but no intensity was compared with a measurement; none of those tests was on a magnet."}, "notes": ["In our tests HSE06's electronic permittivity was 5% below the measured one in MnO, and 7 to 25% below PBEsol+U's in four oxides.", "By symmetry, the optical modes are 31Ag + 32Bg, seen in Raman spectra alone; and 33Au + 33Bu, seen in infrared spectra alone.", "Only a few kinds of bond are examined in naming a mode's motion, so it may also stretch others.", "The lines are at their harmonic, transverse frequencies. Stability away from Γ wasn't calculated. Intensities are areas, averaged over directions and for a mole of the formula as it's written. A relative one has the largest as 100, and is null where symmetry forbids the line. Brackets give the direction of the field that is absorbed. Only the main shares of the kinetic energy are given.", "The remaining notes are on the crystal's structure and ground state.", "In our tests on oxides, the gap in r²SCAN with a U missed measured ones by 0.5 eV on average, and was about as often too wide as too narrow.", "r²SCAN+U+rVV10 can choose the wrong magnetic order, or give one to a crystal that really has none."], "caution": "Some of these results are doubtful; see the notes after them.", "structure": {"cell": {"a": 7.821, "b": 4.896, "c": 11.789, "beta": 96.15}, "sites": [["Cr", "2a", 0, 0, 0], ["H", "4g", 0.2991, 0.0933, 0.3733], ["H", "4g", 0.4768, 0.0428, 0.8612], ["H", "4g", 0.5037, 0.3791, 0.3645], ["P", "2e", 0, 0.7533, 0.25], ["P", "4g", 0.2276, 0.4914, 0.0967], ["O", "4g", 0.0768, 0.0868, 0.8512], ["O", "4g", 0.1467, 0.3235, 0.5041], ["O", "4g", 0.145, 0.4426, 0.7142], ["O", "4g", 0.2026, 0.1908, 0.0751], ["O", "4g", 0.4104, 0.1229, 0.3464], ["O", "4g", 0.4209, 0.4446, 0.6243]], "relaxed_in": "r²SCAN+U+rVV10 (U = 1 eV on Cr)", "starting_structure": "a calculated one from the Materials Cloud three-dimensional crystals database, as copied in the data set Massive Atomic Diversity"}, "values": {"infrared_active_lines": 66, "strongest_line_cm-1": 2305, "its_intensity_km_per_mol": 4745, "total_intensity_km_per_mol": 24525, "highest_polar_longitudinal_frequency_cm-1": 3754, "lines": [{"frequency_cm-1": 48, "symmetry": "Bg", "relative_intensity": null, "raman_active": true, "kinetic_energy": "O 95%", "motion": "bends H₂P₃O₁₀ groups"}, {"frequency_cm-1": 53, "symmetry": "Bu (⊥ b)", "relative_intensity": 0, "raman_active": false, "kinetic_energy": "O 87%", "motion": "bends H₂P₃O₁₀ groups"}, {"frequency_cm-1": 59, "symmetry": "Bg", "relative_intensity": null, "raman_active": true, "kinetic_energy": "O 71%, P 26%"}, {"frequency_cm-1": 73, "symmetry": "Au (∥ b)", "relative_intensity": 0, "raman_active": false, "kinetic_energy": "O 67%, P 15%"}, {"frequency_cm-1": 80, "symmetry": "Bu (⊥ b)", "relative_intensity": 0, "raman_active": false, "kinetic_energy": "O 68%, P 15%"}, {"frequency_cm-1": 80, "symmetry": "Bg", "relative_intensity": null, "raman_active": true, "kinetic_energy": "O 89%", "motion": "shifts H₂O groups"}, {"frequency_cm-1": 90, "symmetry": "Bu (⊥ b)", "relative_intensity": 0, "raman_active": false, "kinetic_energy": "O 82%", "motion": "shifts H₂O groups"}, {"frequency_cm-1": 91, "symmetry": "Ag", "relative_intensity": null, "raman_active": true, "kinetic_energy": "O 90%", "motion": "shifts H₂O groups"}, {"frequency_cm-1": 103, "symmetry": "Bg", "relative_intensity": null, "raman_active": true, "kinetic_energy": "O 85%", "motion": "shifts H₂O groups"}, {"frequency_cm-1": 104, "symmetry": "Au (∥ b)", "relative_intensity": 0, "raman_active": false, "kinetic_energy": "O 82%", "motion": "shifts H₂O groups"}, {"frequency_cm-1": 112, "symmetry": "Bu (⊥ b)", "relative_intensity": 0, "raman_active": false, "kinetic_energy": "O 74%"}, {"frequency_cm-1": 130, "symmetry": "Ag", "relative_intensity": null, "raman_active": true, "kinetic_energy": "O 86%", "motion": "shifts H₂O groups"}, {"frequency_cm-1": 141, "symmetry": "Ag", "relative_intensity": null, "raman_active": true, "kinetic_energy": "O 68%, P 31%"}, {"frequency_cm-1": 143, "symmetry": "Bg", "relative_intensity": null, "raman_active": true, "kinetic_energy": "O 72%, P 23%", "motion": "shifts H₂P₃O₁₀ groups"}, {"frequency_cm-1": 145, "symmetry": "Au (∥ b)", "relative_intensity": 0, "raman_active": false, "kinetic_energy": "O 83%", "motion": "shifts H₂O groups"}, {"frequency_cm-1": 161, "symmetry": "Bu (⊥ b)", "relative_intensity": 0, "raman_active": false, "kinetic_energy": "O 86%", "motion": "bends H₂P₃O₁₀ groups"}, {"frequency_cm-1": 173, "symmetry": "Au (∥ b)", "relative_intensity": 0, "raman_active": false, "kinetic_energy": "O 69%, P 24%", "motion": "bends H₂P₃O₁₀ groups"}, {"frequency_cm-1": 182, "symmetry": "Ag", "relative_intensity": null, "raman_active": true, "kinetic_energy": "O 82%"}, {"frequency_cm-1": 190, "symmetry": "Bg", "relative_intensity": null, "raman_active": true, "kinetic_energy": "O 75%, P 22%"}, {"frequency_cm-1": 195, "symmetry": "Au (∥ b)", "relative_intensity": 0, "raman_active": false, "kinetic_energy": "O 67%, Cr 18%", "motion": "bends H₂P₃O₁₀ groups"}, {"frequency_cm-1": 197, "symmetry": "Ag", "relative_intensity": null, "raman_active": true, "kinetic_energy": "O 76%, P 22%", "motion": "bends H₂P₃O₁₀ groups"}, {"frequency_cm-1": 210, "symmetry": "Bg", "relative_intensity": null, "raman_active": true, "kinetic_energy": "O 71%, P 20%"}, {"frequency_cm-1": 212, "symmetry": "Bu (⊥ b)", "relative_intensity": 0, "raman_active": false, "kinetic_energy": "O 75%"}, {"frequency_cm-1": 218, "symmetry": "Ag", "relative_intensity": null, "raman_active": true, "kinetic_energy": "O 83%", "motion": "bends H₂P₃O₁₀ groups"}, {"frequency_cm-1": 219, "symmetry": "Au (∥ b)", "relative_intensity": 0, "raman_active": false, "kinetic_energy": "O 85%", "motion": "bends H₂P₃O₁₀ groups"}, {"frequency_cm-1": 226, "symmetry": "Bu (⊥ b)", "relative_intensity": 1, "raman_active": false, "kinetic_energy": "O 78%", "motion": "bends H₂P₃O₁₀ groups"}, {"frequency_cm-1": 230, "symmetry": "Au (∥ b)", "relative_intensity": 0, "raman_active": false, "kinetic_energy": "O 75%"}, {"frequency_cm-1": 249, "symmetry": "Ag", "relative_intensity": null, "raman_active": true, "kinetic_energy": "O 81%", "motion": "bends H₂P₃O₁₀ groups"}, {"frequency_cm-1": 249, "symmetry": "Bg", "relative_intensity": null, "raman_active": true, "kinetic_energy": "O 76%"}, {"frequency_cm-1": 254, "symmetry": "Au (∥ b)", "relative_intensity": 1, "raman_active": false, "kinetic_energy": "O 54%, Cr 36%"}, {"frequency_cm-1": 280, "symmetry": "Bg", "relative_intensity": null, "raman_active": true, "kinetic_energy": "H 49%, O 47%"}, {"frequency_cm-1": 283, "symmetry": "Ag", "relative_intensity": null, "raman_active": true, "kinetic_energy": "O 93%", "motion": "bends H₂P₃O₁₀ groups"}, {"frequency_cm-1": 288, "symmetry": "Bu (⊥ b)", "relative_intensity": 6, "raman_active": false, "kinetic_energy": "H 38%, O 34%, Cr 21%"}, {"frequency_cm-1": 295, "symmetry": "Au (∥ b)", "relative_intensity": 1, "raman_active": false, "kinetic_energy": "O 73%, Cr 20%", "motion": "bends H₂P₃O₁₀ groups"}, {"frequency_cm-1": 295, "symmetry": "Bu (⊥ b)", "relative_intensity": 1, "raman_active": false, "kinetic_energy": "O 63%, H 19%"}, {"frequency_cm-1": 298, "symmetry": "Bg", "relative_intensity": null, "raman_active": true, "kinetic_energy": "O 84%", "motion": "bends H₂P₃O₁₀ groups"}, {"frequency_cm-1": 303, "symmetry": "Bu (⊥ b)", "relative_intensity": 4, "raman_active": false, "kinetic_energy": "H 71%", "motion": "turns H₂O groups"}, {"frequency_cm-1": 313, "symmetry": "Ag", "relative_intensity": null, "raman_active": true, "kinetic_energy": "O 67%, P 25%", "motion": "bends H₂P₃O₁₀ groups"}, {"frequency_cm-1": 319, "symmetry": "Bu (⊥ b)", "relative_intensity": 1, "raman_active": false, "kinetic_energy": "O 39%, Cr 28%, H 26%"}, {"frequency_cm-1": 323, "symmetry": "Au (∥ b)", "relative_intensity": 0, "raman_active": false, "kinetic_energy": "H 51%, O 30%, Cr 18%"}, {"frequency_cm-1": 333, "symmetry": "Bg", "relative_intensity": null, "raman_active": true, "kinetic_energy": "O 79%, P 19%", "motion": "bends H₂P₃O₁₀ groups"}, {"frequency_cm-1": 335, "symmetry": "Ag", "relative_intensity": null, "raman_active": true, "kinetic_energy": "H 51%, O 43%"}, {"frequency_cm-1": 335, "symmetry": "Bu (⊥ b)", "relative_intensity": 0, "raman_active": false, "kinetic_energy": "O 88%", "motion": "bends H₂P₃O₁₀ groups"}, {"frequency_cm-1": 343, "symmetry": "Au (∥ b)", "relative_intensity": 6, "raman_active": false, "kinetic_energy": "O 62%, Cr 27%", "motion": "bends H₂P₃O₁₀ groups"}, {"frequency_cm-1": 350, "symmetry": "Ag", "relative_intensity": null, "raman_active": true, "kinetic_energy": "O 88%", "motion": "bends H₂P₃O₁₀ groups"}, {"frequency_cm-1": 358, "symmetry": "Bu (⊥ b)", "relative_intensity": 6, "raman_active": false, "kinetic_energy": "O 51%, P 23%, Cr 21%"}, {"frequency_cm-1": 359, "symmetry": "Bg", "relative_intensity": null, "raman_active": true, "kinetic_energy": "O 79%, H 17%", "motion": "bends H₂P₃O₁₀ groups"}, {"frequency_cm-1": 362, "symmetry": "Au (∥ b)", "relative_intensity": 0, "raman_active": false, "kinetic_energy": "O 85%", "motion": "bends H₂P₃O₁₀ groups"}, {"frequency_cm-1": 376, "symmetry": "Bg", "relative_intensity": null, "raman_active": true, "kinetic_energy": "O 66%, H 25%"}, {"frequency_cm-1": 380, "symmetry": "Bu (⊥ b)", "relative_intensity": 2, "raman_active": false, "kinetic_energy": "O 51%, Cr 28%, P 18%"}, {"frequency_cm-1": 391, "symmetry": "Au (∥ b)", "relative_intensity": 0, "raman_active": false, "kinetic_energy": "O 61%, Cr 24%"}, {"frequency_cm-1": 395, "symmetry": "Bg", "relative_intensity": null, "raman_active": true, "kinetic_energy": "H 73%, O 20%", "motion": "turns H₂O groups"}, {"frequency_cm-1": 396, "symmetry": "Ag", "relative_intensity": null, "raman_active": true, "kinetic_energy": "O 93%", "motion": "bends H₂P₃O₁₀ groups"}, {"frequency_cm-1": 399, "symmetry": "Ag", "relative_intensity": null, "raman_active": true, "kinetic_energy": "O 68%, H 22%", "motion": "bends H₂P₃O₁₀ groups"}, {"frequency_cm-1": 399, "symmetry": "Bu (⊥ b)", "relative_intensity": 11, "raman_active": false, "kinetic_energy": "O 49%, Cr 24%, H 20%"}, {"frequency_cm-1": 405, "symmetry": "Au (∥ b)", "relative_intensity": 0, "raman_active": false, "kinetic_energy": "O 63%, P 19%", "motion": "bends H₂P₃O₁₀ groups"}, {"frequency_cm-1": 460, "symmetry": "Au (∥ b)", "relative_intensity": 0, "raman_active": false, "kinetic_energy": "O 40%, H 40%, P 15%"}, {"frequency_cm-1": 463, "symmetry": "Au (∥ b)", "relative_intensity": 0, "raman_active": false, "kinetic_energy": "H 38%, Cr 26%, O 25%"}, {"frequency_cm-1": 465, "symmetry": "Ag", "relative_intensity": null, "raman_active": true, "kinetic_energy": "H 66%, O 26%", "motion": "turns H₂O groups"}, {"frequency_cm-1": 469, "symmetry": "Bg", "relative_intensity": null, "raman_active": true, "kinetic_energy": "O 64%, P 33%", "motion": "bends H₂P₃O₁₀ groups"}, {"frequency_cm-1": 474, "symmetry": "Bu (⊥ b)", "relative_intensity": 10, "raman_active": false, "kinetic_energy": "O 61%, P 24%", "motion": "bends H₂P₃O₁₀ groups"}, {"frequency_cm-1": 491, "symmetry": "Bg", "relative_intensity": null, "raman_active": true, "kinetic_energy": "O 64%, P 23%", "motion": "bends H₂P₃O₁₀ groups"}, {"frequency_cm-1": 500, "symmetry": "Bu (⊥ b)", "relative_intensity": 3, "raman_active": false, "kinetic_energy": "O 43%, H 23%, P 18%"}, {"frequency_cm-1": 502, "symmetry": "Au (∥ b)", "relative_intensity": 0, "raman_active": false, "kinetic_energy": "O 55%, H 27%", "motion": "bends H₂P₃O₁₀ groups"}, {"frequency_cm-1": 509, "symmetry": "Ag", "relative_intensity": null, "raman_active": true, "kinetic_energy": "O 65%, H 19%, P 16%", "motion": "bends H₂P₃O₁₀ groups"}, {"frequency_cm-1": 525, "symmetry": "Bu (⊥ b)", "relative_intensity": 3, "raman_active": false, "kinetic_energy": "H 53%, O 34%"}, {"frequency_cm-1": 537, "symmetry": "Au (∥ b)", "relative_intensity": 4, "raman_active": false, "kinetic_energy": "H 68%, O 27%", "motion": "turns H₂O groups"}, {"frequency_cm-1": 540, "symmetry": "Ag", "relative_intensity": null, "raman_active": true, "kinetic_energy": "O 91%", "motion": "bends H₂P₃O₁₀ groups"}, {"frequency_cm-1": 543, "symmetry": "Bg", "relative_intensity": null, "raman_active": true, "kinetic_energy": "O 52%, H 39%", "motion": "bends H₂P₃O₁₀ groups"}, {"frequency_cm-1": 555, "symmetry": "Au (∥ b)", "relative_intensity": 3, "raman_active": false, "kinetic_energy": "O 69%, H 23%", "motion": "bends H₂P₃O₁₀ groups"}, {"frequency_cm-1": 560, "symmetry": "Ag", "relative_intensity": null, "raman_active": true, "kinetic_energy": "O 56%, P 22%, H 22%", "motion": "bends H₂P₃O₁₀ groups"}, {"frequency_cm-1": 563, "symmetry": "Bg", "relative_intensity": null, "raman_active": true, "kinetic_energy": "O 63%, H 29%", "motion": "bends H₂P₃O₁₀ groups"}, {"frequency_cm-1": 570, "symmetry": "Bu (⊥ b)", "relative_intensity": 4, "raman_active": false, "kinetic_energy": "O 82%", "motion": "bends H₂P₃O₁₀ groups"}, {"frequency_cm-1": 578, "symmetry": "Bg", "relative_intensity": null, "raman_active": true, "kinetic_energy": "O 55%, P 23%, H 22%", "motion": "bends H₂P₃O₁₀ groups"}, {"frequency_cm-1": 582, "symmetry": "Ag", "relative_intensity": null, "raman_active": true, "kinetic_energy": "H 65%, O 30%", "motion": "turns H₂O groups"}, {"frequency_cm-1": 596, "symmetry": "Bu (⊥ b)", "relative_intensity": 16, "raman_active": false, "kinetic_energy": "O 54%, P 24%, Cr 18%", "motion": "bends H₂P₃O₁₀ groups"}, {"frequency_cm-1": 601, "symmetry": "Au (∥ b)", "relative_intensity": 0, "raman_active": false, "kinetic_energy": "O 58%, P 18%", "motion": "bends H₂P₃O₁₀ groups"}, {"frequency_cm-1": 605, "symmetry": "Ag", "relative_intensity": null, "raman_active": true, "kinetic_energy": "O 61%, H 22%, P 17%", "motion": "bends H₂P₃O₁₀ groups"}, {"frequency_cm-1": 621, "symmetry": "Bg", "relative_intensity": null, "raman_active": true, "kinetic_energy": "O 76%, P 18%", "motion": "bends H₂P₃O₁₀ groups"}, {"frequency_cm-1": 622, "symmetry": "Au (∥ b)", "relative_intensity": 1, "raman_active": false, "kinetic_energy": "O 62%, P 18%", "motion": "bends H₂P₃O₁₀ groups"}, {"frequency_cm-1": 624, "symmetry": "Bu (⊥ b)", "relative_intensity": 2, "raman_active": false, "kinetic_energy": "O 64%, P 22%", "motion": "bends H₂P₃O₁₀ groups"}, {"frequency_cm-1": 701, "symmetry": "Ag", "relative_intensity": null, "raman_active": true, "kinetic_energy": "O 51%, P 48%", "motion": "stretches P–O"}, {"frequency_cm-1": 714, "symmetry": "Au (∥ b)", "relative_intensity": 0, "raman_active": false, "kinetic_energy": "O 52%, P 44%", "motion": "stretches P–O"}, {"frequency_cm-1": 758, "symmetry": "Bu (⊥ b)", "relative_intensity": 2, "raman_active": false, "kinetic_energy": "P 58%, O 40%", "motion": "stretches P–O"}, {"frequency_cm-1": 765, "symmetry": "Bg", "relative_intensity": null, "raman_active": true, "kinetic_energy": "P 58%, O 41%", "motion": "stretches P–O"}, {"frequency_cm-1": 911, "symmetry": "Bu (⊥ b)", "relative_intensity": 2, "raman_active": false, "kinetic_energy": "H 79%, O 18%", "motion": "bends H₂P₃O₁₀ groups"}, {"frequency_cm-1": 917, "symmetry": "Bg", "relative_intensity": null, "raman_active": true, "kinetic_energy": "H 56%, O 36%", "motion": "bends H₂P₃O₁₀ groups"}, {"frequency_cm-1": 948, "symmetry": "Bu (⊥ b)", "relative_intensity": 36, "raman_active": false, "kinetic_energy": "O 68%, H 17%", "motion": "stretches P–O antisymmetrically"}, {"frequency_cm-1": 987, "symmetry": "Ag", "relative_intensity": null, "raman_active": true, "kinetic_energy": "O 58%, H 29%", "motion": "stretches P–O"}, {"frequency_cm-1": 990, "symmetry": "Au (∥ b)", "relative_intensity": 0, "raman_active": false, "kinetic_energy": "H 88%", "motion": "bends H₂P₃O₁₀ groups"}, {"frequency_cm-1": 991, "symmetry": "Au (∥ b)", "relative_intensity": 3, "raman_active": false, "kinetic_energy": "O 76%, P 19%", "motion": "stretches P–O"}, {"frequency_cm-1": 1005, "symmetry": "Bg", "relative_intensity": null, "raman_active": true, "kinetic_energy": "O 48%, H 37%, P 15%", "motion": "stretches P–O antisymmetrically"}, {"frequency_cm-1": 1013, "symmetry": "Ag", "relative_intensity": null, "raman_active": true, "kinetic_energy": "H 62%, O 33%", "motion": "bends H₂P₃O₁₀ groups"}, {"frequency_cm-1": 1032, "symmetry": "Bu (⊥ b)", "relative_intensity": 4, "raman_active": false, "kinetic_energy": "O 71%, P 27%", "motion": "stretches P–O"}, {"frequency_cm-1": 1037, "symmetry": "Ag", "relative_intensity": null, "raman_active": true, "kinetic_energy": "O 79%, P 15%", "motion": "stretches P–O"}, {"frequency_cm-1": 1037, "symmetry": "Bg", "relative_intensity": null, "raman_active": true, "kinetic_energy": "O 75%, P 23%", "motion": "stretches P–O"}, {"frequency_cm-1": 1040, "symmetry": "Au (∥ b)", "relative_intensity": 17, "raman_active": false, "kinetic_energy": "O 82%, P 17%", "motion": "stretches P–O"}, {"frequency_cm-1": 1104, "symmetry": "Bu (⊥ b)", "relative_intensity": 41, "raman_active": false, "kinetic_energy": "O 69%, P 30%", "motion": "stretches P–O"}, {"frequency_cm-1": 1105, "symmetry": "Au (∥ b)", "relative_intensity": 3, "raman_active": false, "kinetic_energy": "O 77%, P 21%", "motion": "stretches P–O"}, {"frequency_cm-1": 1113, "symmetry": "Ag", "relative_intensity": null, "raman_active": true, "kinetic_energy": "O 76%, P 24%", "motion": "stretches P–O"}, {"frequency_cm-1": 1131, "symmetry": "Bg", "relative_intensity": null, "raman_active": true, "kinetic_energy": "O 66%, P 33%", "motion": "stretches P–O"}, {"frequency_cm-1": 1139, "symmetry": "Au (∥ b)", "relative_intensity": 20, "raman_active": false, "kinetic_energy": "O 61%, P 37%", "motion": "stretches P–O"}, {"frequency_cm-1": 1145, "symmetry": "Bu (⊥ b)", "relative_intensity": 2, "raman_active": false, "kinetic_energy": "O 57%, P 42%", "motion": "stretches P–O antisymmetrically"}, {"frequency_cm-1": 1160, "symmetry": "Au (∥ b)", "relative_intensity": 21, "raman_active": false, "kinetic_energy": "O 61%, P 36%", "motion": "stretches P–O"}, {"frequency_cm-1": 1163, "symmetry": "Ag", "relative_intensity": null, "raman_active": true, "kinetic_energy": "O 60%, P 39%", "motion": "stretches P–O antisymmetrically"}, {"frequency_cm-1": 1163, "symmetry": "Bg", "relative_intensity": null, "raman_active": true, "kinetic_energy": "O 59%, P 40%", "motion": "stretches P–O antisymmetrically"}, {"frequency_cm-1": 1175, "symmetry": "Ag", "relative_intensity": null, "raman_active": true, "kinetic_energy": "O 66%, P 33%", "motion": "stretches P–O"}, {"frequency_cm-1": 1187, "symmetry": "Bu (⊥ b)", "relative_intensity": 22, "raman_active": false, "kinetic_energy": "O 56%, P 44%", "motion": "stretches P–O antisymmetrically"}, {"frequency_cm-1": 1273, "symmetry": "Bg", "relative_intensity": null, "raman_active": true, "kinetic_energy": "O 58%, P 42%", "motion": "stretches P–O antisymmetrically"}, {"frequency_cm-1": 1421, "symmetry": "Bu (⊥ b)", "relative_intensity": 0, "raman_active": false, "kinetic_energy": "H 93%", "motion": "bends H₂P₃O₁₀ groups"}, {"frequency_cm-1": 1421, "symmetry": "Au (∥ b)", "relative_intensity": 7, "raman_active": false, "kinetic_energy": "H 94%", "motion": "bends H₂P₃O₁₀ groups"}, {"frequency_cm-1": 1423, "symmetry": "Bg", "relative_intensity": null, "raman_active": true, "kinetic_energy": "H 93%", "motion": "bends H₂P₃O₁₀ groups"}, {"frequency_cm-1": 1425, "symmetry": "Ag", "relative_intensity": null, "raman_active": true, "kinetic_energy": "H 93%", "motion": "bends H₂P₃O₁₀ groups"}, {"frequency_cm-1": 1616, "symmetry": "Bg", "relative_intensity": null, "raman_active": true, "kinetic_energy": "H 91%", "motion": "bends H₂O groups"}, {"frequency_cm-1": 1619, "symmetry": "Bu (⊥ b)", "relative_intensity": 0, "raman_active": false, "kinetic_energy": "H 91%", "motion": "bends H₂O groups"}, {"frequency_cm-1": 1622, "symmetry": "Ag", "relative_intensity": null, "raman_active": true, "kinetic_energy": "H 92%", "motion": "bends H₂O groups"}, {"frequency_cm-1": 1627, "symmetry": "Au (∥ b)", "relative_intensity": 0, "raman_active": false, "kinetic_energy": "H 92%", "motion": "bends H₂O groups"}, {"frequency_cm-1": 2297, "symmetry": "Ag", "relative_intensity": null, "raman_active": true, "kinetic_energy": "H 92%", "motion": "stretches O–H"}, {"frequency_cm-1": 2301, "symmetry": "Bg", "relative_intensity": null, "raman_active": true, "kinetic_energy": "H 92%", "motion": "stretches O–H"}, {"frequency_cm-1": 2305, "symmetry": "Au (∥ b)", "relative_intensity": 100, "raman_active": false, "kinetic_energy": "H 92%", "motion": "stretches O–H"}, {"frequency_cm-1": 2310, "symmetry": "Bu (⊥ b)", "relative_intensity": 94, "raman_active": false, "kinetic_energy": "H 92%", "motion": "stretches O–H"}, {"frequency_cm-1": 3660, "symmetry": "Bu (⊥ b)", "relative_intensity": 3, "raman_active": false, "kinetic_energy": "H 96%", "motion": "stretches O–H symmetrically"}, {"frequency_cm-1": 3662, "symmetry": "Bg", "relative_intensity": null, "raman_active": true, "kinetic_energy": "H 96%", "motion": "stretches O–H symmetrically"}, {"frequency_cm-1": 3664, "symmetry": "Au (∥ b)", "relative_intensity": 9, "raman_active": false, "kinetic_energy": "H 96%", "motion": "stretches O–H symmetrically"}, {"frequency_cm-1": 3665, "symmetry": "Ag", "relative_intensity": null, "raman_active": true, "kinetic_energy": "H 96%", "motion": "stretches O–H symmetrically"}, {"frequency_cm-1": 3732, "symmetry": "Bg", "relative_intensity": null, "raman_active": true, "kinetic_energy": "H 92%", "motion": "stretches O–H antisymmetrically"}, {"frequency_cm-1": 3732, "symmetry": "Bu (⊥ b)", "relative_intensity": 34, "raman_active": false, "kinetic_energy": "H 92%", "motion": "stretches O–H antisymmetrically"}, {"frequency_cm-1": 3735, "symmetry": "Au (∥ b)", "relative_intensity": 3, "raman_active": false, "kinetic_energy": "H 92%", "motion": "stretches O–H antisymmetrically"}, {"frequency_cm-1": 3735, "symmetry": "Ag", "relative_intensity": null, "raman_active": true, "kinetic_energy": "H 92%", "motion": "stretches O–H antisymmetrically"}]}, "ground_state": {"method": "r²SCAN+U+rVV10", "program": "dft", "energy_above_hull_meV_per_atom": 9, "magnetic_order": "ferromagnetic", "kind_of_order_is_decided_in_this_method": false}, "notes_on_the_results": {"notes": ["The second strongest line, at 2310 cm⁻¹, is 94% as strong as the strongest, so a small error could make them change places.", "The Born charges, as means over directions and each element's atoms, are 3.26 for Cr, 0.66 for H, 3.75 for P and −1.54 for O. A line's dipole needn't follow from the mean Born charges, since their principal values run from 2.51 to 3.89 for Cr, from 0.31 to 2.13 for H, from 2.96 to 4.86 for P and from −3.24 to −0.69 for O.", "A proton lies in a short hydrogen bond, which harmonic vibrations describe poorly.", "The remaining notes are on the crystal's structure and ground state.", "The magnetic order is undecided, since the lowest states are too close to rank with confidence.", "The gap depends on the order: in r²SCAN+U+rVV10 and on the same k-points, another state, with opposed spins and no net moment, has a gap that is 0.06 eV wider."]}, "run_times": {"this_property": ["r²SCAN+U+rVV10 finite-difference Γ-point phonons with their ground state (44 atoms, 24 k-points, spin-polarised): 27 min on 16 vCPUs (Intel Xeon).", "r²SCAN+U+rVV10 single point with Berry-phase polarisation, 67 runs (44 atoms, 30 k-points, spin-polarised): 8 to 81 s each on 16 vCPUs, summing to 30 min.", "HSE06 single point (44 atoms, 9 k-points, spin-polarised): 26 s on 16 vCPUs (AMD EPYC).", "HSE06 DFPT permittivity and Born charges with their ground state (44 atoms, 9 k-points, further k-points of its own for the field's response, spin-polarised): 5.7 min on 32 vCPUs (Intel Xeon).", "Together these used 18 vCPU-hours."]}}